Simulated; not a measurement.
{"formula": "ScIrPdZn", "space_group": "F-43m", "property": "orbital make-up of the electronic states", "method": {"name": "r²SCAN, with Löwdin's projections of the states", "program": "our DFT code", "known_error": "In our tests on 61 crystals, our DFT code and VASP agreed within 0.05 eV on a centre and 1 point on a share nine times in ten, but another choice of orbitals often changes a share by 10 to 60% of itself, and typically moves a centre by 0.1 eV, or by 0.3 for an early metal's d and 0.7 for a metal's p."}, "notes": ["Our DFT code projects the states on free atoms' orbitals, made orthogonal by Löwdin's method, and our own script averages over energy, so counts and shares are approximate.", "A shell's centre is the mean energy of the middle 80% of its filled states, over all its element's atoms, and its marks are the means around their 10% and 90% points. Its count includes its share of the bonds, so a formally empty shell has one too.", "In our tests against measurement (in arXiv:1505.05245 and arXiv:2007.11150), r²SCAN put the d states of Zn and Cd 1.6 to 3.2 eV too high.", "Energies are from the Fermi level, and states are counted down to −12 eV, or −17 for Sc 3d and Zn 3d. A shell may have gaps between its marks, so its centre is a mean and needn't be a level. Weight in a distant band can pull a mark far out, and the centre too.", "Densities of states are of both spins, and are converged to about 5%, except beside narrow peaks and in dips. Those at the Fermi level are averaged over about 0.1 eV, so beside a steep edge they take in its tail.", "The d shell of Sc is wide enough to take in part of the neighbours' states, so its weight in the filled states and at the Fermi level can be too high.", "These states are calculated without spin–orbit coupling, which would split Ir 5d."], "caution": "Some of these results are doubtful; see the notes after them.", "values": {"filled_shells": {"Sc 3d": {"electrons_per_atom": 1.9, "centre_eV": -2.91, "lower_mark_eV": -5.6, "upper_mark_eV": -0.7}, "Ir 5d": {"electrons_per_atom": 8.3, "centre_eV": -2.59, "lower_mark_eV": -4.7, "upper_mark_eV": -1.4}, "Pd 4d": {"electrons_per_atom": 9.3, "centre_eV": -3.65, "lower_mark_eV": -5.1, "upper_mark_eV": -2.0}, "Zn 3d": {"electrons_per_atom": 10.0, "centre_eV": -7.24, "lower_mark_eV": -7.4, "upper_mark_eV": -6.7}}, "states_at_the_fermi_level_per_eV_per_atom": 0.27, "mean_states_per_eV_per_atom_in_ranges_from_the_fermi_level": {"−1.5 to 0 eV": 0.4, "−0.3 to 0 eV": 0.21, "0 to 0.3 eV": 0.39, "0 to 1.5 eV": 0.47}, "shares_at_the_fermi_level_percent": {"Sc 3d": 25, "Pd 4d": 15, "Ir 5d": 14, "Zn 3d": 1, "the rest": 45}, "states_at_the_fermi_level_per_eV_per_atom_of_its_element": {"Sc 3d": 0.27, "Ir 5d": 0.16, "Pd 4d": 0.16, "Zn 3d": 0.006}}, "structure": {"cell": {"a": 6.255}, "sites": [["Sc", "4a", 0, 0, 0], ["Ir", "4c", 0.25, 0.25, 0.25], ["Pd", "4d", 0.75, 0.75, 0.75], ["Zn", "4b", 0.5, 0.5, 0.5]], "relaxed_in": "r²SCAN", "starting_structure": "a calculated one from the Alexandria database"}, "ground_state": {"method": "r²SCAN", "program": "our DFT code", "energy_above_hull_meV_per_atom": 94, "magnetic_order": "none"}, "notes_on_the_results": {"notes": ["Within 1.5 eV of the Fermi level the density of states, per eV and atom and averaged over about 0.1 eV, is highest (0.62) at the lower end of that range. Within 1.5 eV of the Fermi level it is lowest (0.20) at −0.30 eV.", "The rest of the states lies in shells that aren't named, such as most elements' outer s, or in no orbital, as between the atoms. At the Fermi level it is so large that the named shells are a poor description. Most metals' empty p shells aren't projected on, so their neighbours' counts and shares take in part of that weight."]}, "run_times": {"this_property": ["Our DFT code, r²SCAN single point with density of states (4 atoms, 10×10×10 k-mesh, 18×18×18 k-mesh for the density of states): 32 s on 4 vCPUs (Intel Xeon)."]}}